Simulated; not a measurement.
{"formula": "Sc6NiSn2", "space_group": "P-62m", "property": "Bader charges", "method": {"name": "r²SCAN, with Bader's analysis of the density", "program": "our DFT code", "known_error": "In our tests on over 100 crystals, our DFT code's and VASP's mean charges of an element differed by 0.01 e in the median, and by about 0.3 e at most, in perchlorates, where our DFT code's match a calculation with all the electrons."}, "notes": ["A Bader charge is not an oxidation state: in a salt it's usually smaller, and in an alloy it also counts how the atoms share the space.", "Our own script averages the atoms' charges, and gives any maximum of the density on a bond between two like atoms of a non-metal or metalloid to those atoms.", "Electrons between the atoms, as in an electride, count as an atom's unless the density has a maximum there.", "The values leave out spin–orbit coupling.", "The remaining notes are on the crystal's structure and ground state.", "r²SCAN can give a metal moments that are too large, or that the real one lacks, and can choose the wrong order."], "structure": {"cell": {"a": 7.977, "c": 3.597}, "sites": [["Sc", "3f", 0.3949, 0, 0], ["Sc", "3g", 0.7622, 0, 0.5], ["Ni", "1a", 0, 0, 0], ["Sn", "2d", "1/3", "2/3", 0.5]], "relaxed_in": "r²SCAN", "starting_structure": "a calculated one from the Alexandria database"}, "values": {"mean_charges_e": {"Sc": 1.28, "Ni": -3.16, "Sn": -2.27}, "mean_basin_volumes_Å3": {"Sc": 14.2, "Ni": 33.7, "Sn": 39.6}}, "ground_state": {"method": "r²SCAN", "program": "our DFT code", "energy_above_hull_meV_per_atom": 15, "magnetic_order": "ferromagnetic"}, "run_times": {"this_property": ["Our DFT code, r²SCAN single point with Bader charges (9 atoms, 504 k-points, spin-polarised): 2.1 min on 4 vCPUs (AMD EPYC)."]}}